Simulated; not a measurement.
{"formula": "Sc5Sn3", "space_group": "I4/mcm", "property": "Mössbauer parameters", "of": {"nucleus": "119Sn"}, "method": {"name": "r²SCAN", "program": "dft", "known_error": "In our tests its isomer shifts missed 27 measured ones by 0.12 mm/s on average, and its splittings were typically a quarter off, and too large for tin(II)."}, "notes": ["The parameters are for atoms at rest. Velocities are for the γ ray of 23.87 keV. The splitting has the sign of eQVzz, for the excited level's tabulated quadrupole moment Q of −132 mb (Stone, IAEA, INDC(NDS)-0833, 2021). A site's number counts its element's sites in the structure's order.", "The hyperfine field rests on the calculated magnetic order, leaves out its orbital and dipolar parts, and isn't given as a value. At Sb in Pd₂MnSb it was 15% too large (Phys. Rev. C 13, OSTI 7362589).", "The isomer shift is against CaSnO₃ or SnO₂, from the density at the nucleus by a straight line that is fitted to the measured shifts of 27 sites. How well it ranks similar crystals hasn't been tested.", "Spin–orbit coupling is left out, which can move the gradients at and beside Sn. In our tests it moved some heavy elements' by next to nothing, and Bi's in Bi₂Se₃ by over half.", "The gradients are those of the magnetic state, whose order, uneven filling of the orbitals or slight distortion can give a site a gradient or an asymmetry that the structure's symmetry forbids.", "Where the asymmetry is near 1, the signs and Vzz's axis say little.", "The remaining notes are on the crystal's structure and ground state.", "r²SCAN can give a metal moments that are too large, or that the real one lacks, and can choose the wrong order."], "structure": {"cell": {"a": 11.295, "c": 5.842}, "sites": [["Sc", "4b", 0, 0.5, 0.25], ["Sc", "16k", 0.0799, 0.221, 0], ["Sn", "4a", 0, 0, 0.25], ["Sn", "8h", 0.1614, 0.6614, 0]], "relaxed_in": "r²SCAN", "starting_structure": "a guess, made by putting other elements into a known structure and scaling its cell"}, "values": {"sites": {"Sn1": {"isomer_shift_mm_per_s": 1.77, "quadrupole_splitting_mm_per_s": -1.52, "Vzz_1e21_V_per_m2": 18.3, "asymmetry": 0, "Vzz_axis": "along c (towards a neighbouring Sn)", "contact_hyperfine_field_T": null}, "Sn2": {"isomer_shift_mm_per_s": 1.72, "quadrupole_splitting_mm_per_s": -1.01, "Vzz_1e21_V_per_m2": 10.7, "asymmetry": 0.95, "Vzz_axis": "along c", "contact_hyperfine_field_T": null}}, "mean_isomer_shift_mm_per_s": 1.74}, "ground_state": {"method": "r²SCAN", "program": "dft", "energy_above_hull_meV_per_atom": 31, "magnetic_order": "ferromagnetic"}, "notes_on_the_results": {"notes": ["At Sn1 the calculation gives a contact hyperfine field of −24.3 T, counted as positive along the crystal's net spin moment.", "At Sn2 the calculation gives a contact hyperfine field of −17.7 T, counted as positive along the crystal's net spin moment.", "By Löwdin's projections, Sn1's valence shell holds 1.39 s and 3.37 p electrons, of which the p orbital along the axis of Vzz holds 0.89 electrons, and the two across it 1.24 each on average; Sn2's valence shell holds 1.43 s and 3.55 p electrons, of which the p orbital along the axis of Vzz holds 1.14 electrons, and the two across it 1.21 each on average. These counts move charge from anions to cations, so they compare only between sites with like neighbours, and to about 0.03 electron. In our tests such counts followed large changes of a gradient, but not always those of about 10%. In a few test crystals an s electron was worth about +3.6 mm/s of shift, and a p electron −0.4.", "The remaining notes are on the crystal's structure and ground state.", "The crystal lies 31 meV per atom above another structure of this formula, a measured one (COD 8104090) in space group P6_3/mcm."]}, "run_times": {"this_property": ["r²SCAN single point with electric field gradients, 2 runs (16 atoms, spin-polarised): 3.0 min (648 k-points) and 7.5 min (320 k-points) on 16 vCPUs (Intel Xeon).", "r²SCAN single point (16 atoms, 320 k-points, spin-polarised): 4.7 min on 16 vCPUs (Intel Xeon).", "Together these used 4.1 vCPU-hours."]}}